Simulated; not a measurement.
{"formula": "CdGa4Sb4Se", "space_group": "R3m", "property": "point defect", "of": {"defect": "Sb on Se's site"}, "method": {"name": "DD-RSH-CAM supercell at one k-point, with the atoms held where r²SCAN+rVV10 left them after a search in PBEsol, and corrected for its size", "program": "VASP 6.6.1, with our DFT code for the band gap and the permittivities, and pydefect 0.10.1 for the correction"}, "notes": ["Those differ slightly, which adds to the error of any difference between the runs, and can by itself fail a check.", "Only the nearest neighbours are listed, so longer bonds may be left out.", "A shallow level's depth isn't the hybrid's own, since the model takes its mass and permittivity from the study in r²SCAN.", "The remaining notes are on the crystal's structure and ground state.", "The ground state's two gaps alone don't show whether spin–orbit coupling has inverted the bands.", "With spin–orbit coupling a gap in r²SCAN+rVV10 is usually too narrow, unless the bands are inverted, so it needn't be nearer the real one than the gap without."], "caution": "Some of these results are doubtful; see the notes after them.", "values": {"host_band_gap_eV": 0.91, "stable_charges": [0, -1], "transition_levels": [{"charges": "0/-1", "above_valence_band_eV": 0.03, "below_conduction_band_eV": 0.88, "kind": "shallow acceptor"}]}, "structure": {"cell": {"a": 4.312, "c": 53.007}, "sites": [["Cd", "3a", 0, 0, 0], ["Ga", "3a", 0, 0, 0.1981], ["Ga", "3a", 0, 0, 0.3986], ["Ga", "3a", 0, 0, 0.5979], ["Ga", "3a", 0, 0, 0.7982], ["Sb", "3a", 0, 0, 0.1481], ["Sb", "3a", 0, 0, 0.5479], ["Sb", "3a", 0, 0, 0.7481], ["Sb", "3a", 0, 0, 0.9478], ["Se", "3a", 0, 0, 0.3526]], "relaxed_in": "r²SCAN+rVV10", "starting_structure": "a calculated one, made by putting other elements into a structure from the Materials Project or the Crystallography Open Database and relaxing it with the learned potential PET-OMat"}, "ground_state": {"method": "r²SCAN+rVV10", "program": "our DFT code", "energy_above_hull_meV_per_atom": 7, "magnetic_order": "none"}, "notes_on_the_results": {"notes": ["Charges from +1 to −1 were calculated, in a supercell of 70 atoms whose images lie 11.4 Å apart. There, at one mean-value k-point, away from Γ, VASP relaxed eight defect structures with PBEsol, and then, with r²SCAN+rVV10, the best at each charge that the defect held. A relaxation stops, often at its first step in the second functional, once it is predicted to gain under 4 meV more in the first or 8 meV in the second, and that gain is counted. One that runs out of steps may have up to 50 meV left. The size correction (after Kumagai and Oba) uses a static permittivity of 13.3, from our DFT code's perturbation theory with r²SCAN. That functional gives this crystal a direct gap of only 0.47 eV, so the permittivity is a rough one, from a coarse k-mesh that avoids the points of high symmetry.", "VASP then ran DD-RSH-CAM on two of the defect's structures and on the perfect cell, with the atoms held. Those are the states that were stable in r²SCAN or might become so, and the hybrid hasn't tested any other charge. The valence-band top is the perfect cell's highest level, moved by r²SCAN's step from its k-point to the true top, and the gap of 0.9 eV is DD-RSH-CAM's by our DFT code. These values leave out spin–orbit coupling, which narrows the ground state's gap by 0.21 eV. DD-RSH-CAM's share of exact exchange falls from 100% at short range to 8% at long range, which is the inverse of the crystal's electronic permittivity, and is half way between at 0.4 Å.", "As the Fermi level rises through the gap, the defect's charge goes from 0 to −1. (0/−1) is shallow: no deeper state of its hole was found, and a hydrogen-like model with a calculated band mass of 0.35 free-electron masses binds it by roughly 0.026 eV. No positive state was found to be stable in the gap.", "Counting from the valence-band top, the study from r²SCAN+rVV10's energies, in HSE06's gap of 0.8 eV, has (0/−1) shallow, about 0.026 eV from the valence-band top by a hydrogen-like model.", "At a charge of −1, it has 1 Ga at 2.54 Å and 3 Cd at 2.72 Å, where Se had 1 Ga at 2.44 Å and 3 Cd at 2.69 Å.", "In DD-RSH-CAM some of the charge is in a band at a charge of 0, so that state is left out.", "These further numbers aren't settled. A state at a charge of 0 isn't counted, since some of the charge is in a band. If it is counted, then by DD-RSH-CAM's own states, at 0 and −1, (0/−1) lies 0.04 eV inside the valence band. The energy of so spread a hole depends on the cell. At its one k-point, the perfect crystal's highest filled level lies 0.28 eV below the valence-band top, and the hole gains up to 0.11 eV by exchange with itself.", "The remaining notes are on the crystal's structure and ground state.", "In r²SCAN+rVV10, a gap as narrow as this crystal's is often half the real one, or less."], "on_the_method": {"known_error": "This sort of defect wasn't checked systematically, but donors' levels deeper than 0.1 eV were 0.4 eV from measured ones on average, and anion vacancies' 0.2 eV."}}, "run_times": {"this_property": ["Our DFT code, r²SCAN DFPT permittivity and Born charges with their ground state (10 atoms, 169 k-points, 1,352-point k-mesh for the density and further k-points of its own for the field's response): 5.6 min on 16 vCPUs (AMD EPYC).", "Our DFT code, RPA@r²SCAN dielectric matrix at one q-point with its ground state (10 atoms, 4 k-points, 1,187 empty bands, 150 eV screening cutoff): 27 s on 16 vCPUs (AMD EPYC).", "Our DFT code, DD-RSH-CAM single point (10 atoms, 64 k-points): 94 s on 16 vCPUs (AMD EPYC).", "Our DFT code, DD-RSH-CAM's screened stand-in single point with band energies (10 atoms, 64 k-points, bands at 3 k-points): 2.6 min on 16 vCPUs (AMD EPYC).", "Our DFT code, r²SCAN single point, 2 runs (10 atoms): 5 s (49 k-points) and 10 s (169 k-points) on 4 vCPUs (AMD EPYC 9R45).", "Our DFT code, r²SCAN single point with band energies, 2 runs (10 atoms, 100 k-points): 11 s (bands at 20 k-points) and 19 s (bands at 55 k-points) on 4 vCPUs.", "Our DFT code, HSE06 single point with band energies (10 atoms, 64 k-points, bands at 3 k-points): 2.7 min on 16 vCPUs (AMD EPYC).", "Our DFT code, r²SCAN single point with band energies (10 atoms, 100 k-points, bands at 4 k-points): 11 s on 4 vCPUs (AMD EPYC).", "Our DFT code, r²SCAN DFPT permittivity and Born charges with their ground state (10 atoms, 25 k-points): 5.5 min on 4 vCPUs (AMD EPYC).", "Our DFT code, r²SCAN DFPT Γ-point phonons with their ground state (10 atoms, 25 k-points): 6.0 min on 16 vCPUs (AMD EPYC).", "pydefect, finite-size charge corrections, 8 runs: 2 to 3 s each on 4 vCPUs (AMD EPYC), summing to 23 s.", "Its runs, timed or not, include those on the perfect crystal, and the semilocal search for the defect's structures."]}}